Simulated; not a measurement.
{"formula": "YZr2Rh2", "space_group": "I4/mmm", "property": "relaxed structure and formation energy", "method": {"name": "r²SCAN", "program": "dft", "known_error": "On alloys and other crystals with few anions or none in our tests, it missed measured formation enthalpies by 0.05 eV per atom and volumes by 1.5% on average. Its competing phases and elements may have used any of our builds. Put on one zero, their energies agreed within 0.13 meV per atom in nine of ten, but about one magnetic run in fifty ended in another state."}, "notes": ["A learned potential took the relaxation's first steps, and DFT finished it. No distortion of lower symmetry was looked for, except any that an order of spins or orbitals brings, so the crystal may be unstable against one.", "The hull is built from a list of measured and predicted phases of these elements, in the same method. Most of those were relaxed by a learned potential and then loosely by DFT, which in a few left the potential's cell as it was.", "In our tests the cohesive energies of 22 transition metals missed by 0.4 eV per atom on average, and a compound carries its elements' errors in proportion.", "The states at the Fermi level are averaged over about 0.1 eV.", "The formation energy is relative to hcp Y (ferromagnetic in r²SCAN, unlike the real metal; the moments lower that metal by about 40 meV per Y atom), ω-Zr (lower in r²SCAN than its usual form) and fcc Rh.", "Our list of phases has no other structure of this formula, so none was compared."], "structure": {"cell": {"a": 4.52, "c": 10.699}, "sites": [["Y", "2a", 0, 0, 0], ["Zr", "4d", 0, 0.5, 0.25], ["Rh", "4e", 0, 0, 0.3812]], "relaxed_in": "r²SCAN", "before_relaxation": {"source": "a guess, made by putting other elements into a known structure and scaling its cell", "space_group": "I4/mmm", "cell": {"a": 4.437, "c": 11.267}, "sites": [["Y", "2a", 0, 0, 0], ["Zr", "4d", 0, 0.5, 0.25], ["Rh", "4e", 0, 0, 0.38]]}}, "values": {"formation_energy_eV_per_atom": -0.656, "energy_above_hull_meV_per_atom": 92, "cohesive_energy_eV_per_atom": 5.93, "band_gap_eV": 0.0, "states_at_fermi_level_per_eV_per_atom": 0.69, "unenhanced_sommerfeld_coefficient_mJ_per_K2_per_mol_of_atoms": 1.63, "density_g_per_cm3": 7.25, "volume_Å3_per_atom": 21.86, "magnetic_order": "none", "dimensions_of_bonding": 3, "is_polar": false, "nearest_neighbours_Å": {"Rh–Rh": 2.54, "Zr–Rh": 2.66, "Y–Rh": 3.44}, "neighbours": {"Y": "8 Rh at 3.44 Å and 8 Zr at 3.50 Å", "Zr": "4 Rh at 2.66 Å, 4 Zr at 3.20 Å and 4 Y at 3.50 Å [distorted cuboctahedron]", "Rh": "1 Rh at 2.54 Å, 4 Zr at 2.66 Å and 4 Y at 3.44 Å"}, "lowest_mixture_of_other_formulas": [{"formula": "YZrRh", "space_group": "Pnma", "share_of_atoms": 0.6, "formation_energy_eV_per_atom": -0.665, "structure_is_by_analogy": true}, {"formula": "ZrRh", "space_group": "Pnma", "share_of_atoms": 0.4, "formation_energy_eV_per_atom": -0.871, "structure_is_from": "the Materials Project"}], "energy_above_that_mixture_meV_per_atom": 92}, "notes_on_the_results": {"notes": ["No lower state came from starting with parallel or opposed spins."]}, "run_times": {"relaxation_and_ground_state": ["The learned potential PET-MAD, first guess at the structure, which DFT may not use (5 atoms): 9 s on 4 vCPUs (AMD EPYC).", "r²SCAN single point, 8 runs: from 4 s (5 atoms, 288 k-points, light settings) to 18 s (10 atoms, 144 k-points, spin-polarised, light settings) on 4 vCPUs (AMD EPYC), summing to 72 s.", "r²SCAN single point (10 atoms, 144 k-points, spin-polarised, light settings): 9 s on 16 vCPUs (AMD EPYC).", "r²SCAN relaxation (5 atoms, 400 k-points, 6 steps): 14 s on 4 vCPUs (AMD EPYC).", "r²SCAN single point with band energies (5 atoms, 400 k-points, bands at 184 k-points): 14 s on 4 vCPUs (AMD EPYC).", "Together these used 9.7 vCPU-minutes."]}}